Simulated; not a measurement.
{"material": "amorphous SiO₂/largely crystalline HfO₂ with an oxide layer of 75% Sm and 25% Ta", "family": "dipole layers between amorphous silica and largely crystalline hafnia", "design": {"dopant": "Sm", "codopant": "Ta", "share": 25}, "added_cations_1e14_per_cm2": {"Sm": 5.44, "Ta": 1.81}, "method": "Learned potentials made this structure. NEP89 quenched the two films, and PET-MAD relaxed them, and then, with every mass set to 25 u, melted the middle of the stack at 5000 K, held it at 3200 K for 4.5 ps, cooled it to 1400 K in 9 ps and then to 100 K, and relaxed it. r²SCAN in our DFT code at 500 eV (PAW, Γ point, dipole correction) then relaxed it for up to 12 steps, towards 0.12 eV/Å. Atoms tagged 0 stayed where the potentials put them, and those tagged 2 moved as one body. The undoped stacks' and crystalline oxides' values were calculated beforehand in our DFT code, with the same PAW files. A threshold shift is the vacuum step of a blank, which is the same stack with a layer of HfO₂, less this stack's. The learned potential is poor for open 4f shells, so it melted Y in place of Sm, and only the DFT relaxation tells the two apart. There Sm is trivalent, with its 4f electrons held in the core, so their levels are left out of the gap.", "check_against_measurements": "This method missed its check: for six elements, differences between mean shifts were 0.32 V off, where 0.25 was allowed and predicting no change gives 0.44. That supports a large change's direction, and not its size. The other quantities are unchecked. No measured shift was compared for Sm.", "limits": "There is no silicon channel, gate metal or fixed charge, and the layer was put at the interface by hand. The potentials have no explicit long-range electrostatics. PET-MAD's energies favour large dipoles more than r²SCAN's do, so it probably exaggerates differences between layers. The slab's free faces can set its gap. The melt's height is fixed by an assumed volume for each oxide, which the added thickness mostly repeats.", "note": "This is one small glass. Its step scatters from glass to glass by 0.6 to 1.2 V, depending on the layer, so only the mean of many is a prediction. A state's shares are as our DFT code divides it among the atoms, and another division would give other shares.", "caution": "Some of these results are doubtful; see the notes after them.", "zero_of_the_shifts": "The blank only adds HfO₂ to HfO₂, which should shift nothing, yet its vacuum step lies 0.26 ± 0.05 V from that of the stack with no layer, for an unknown cause. So the zero of these shifts is unsure by about that much, and those from the blank were mostly more negative than the measured ones.", "threshold_shift_of_all_cells_V": {"mean": -0.351, "standard_error": 0.07, "cells": 128, "mean_from_the_stack_with_no_layer": -0.087}, "r2SCAN": {"vacuum_step_hafnia_less_silica_eV": -1.327, "slab_gap_eV": 4.088, "highest_filled_state_shares": {"Si": 0.01, "O": 0.95, "Hf": 0.02, "Sm": 0.02, "Ta": 0.01}, "lowest_empty_state_shares": {"Si": 0.0, "O": 0.4, "Hf": 0.59, "Sm": 0.01, "Ta": 0.0}, "threshold_shift_V": -0.456, "largest_force_left_eV_per_angstrom": 0.11, "dopants": {"Sm": {"effective_coordination_number": 5.7, "oxygen_bond_angstrom": 2.354, "share_of_its_oxygens_on_Si": 0.46, "share_of_its_oxygens_on_Hf": 0.5}, "Ta": {"effective_coordination_number": 5.29, "oxygen_bond_angstrom": 1.968, "share_of_its_oxygens_on_Si": 0.25, "share_of_its_oxygens_on_Hf": 0.5}}, "Si_O_Si_bridges": 40, "oxygens_on_one_Si": 16, "O_O_bonds": 0}, "structure_from_the_learned_potentials": {"cell_angstrom": [10.5, 10.5, 30.0], "elements": "Si Si Si O O Si O Si O O O O O Si O Si O Si O O O Si O O Si O O O O O Si Si Si O Si Si O Si O O O O Si O Si O O O O O Si Si O O O Si Si O O O Si O O Si O O O O O O O O O O Hf O Hf Hf Hf O O Hf O O O O O O Hf Hf O Hf Hf O O Hf Hf O O Hf Hf Hf O O O Hf O Hf O Hf Hf O O O O O Hf O O Hf O O O O O O O O O O Hf O O O O O Hf O O Hf O O O Hf O O Sm O O O Sm O Ta O O O Sm Sm Ta Sm O O O O Sm O", "tags": "0111111110000101010111011111001000110011111001111100000000010000100101112111222211211221122121221212212121112212111211221111212112112221212222211111111111111111111111", "positions_angstrom": [[6.223, 4.49, 6.836], [6.302, 4.334, 9.958], [1.448, 5.214, 11.322], [3.568, 0.197, 13.128], [8.854, 7.299, 13.078], [2.447, 4.165, 13.809], [3.984, 4.213, 13.176], [9.747, 7.439, 11.745], [0.402, 6.31, 11.916], [4.187, 0.811, 6.185], [7.568, 8.087, 6.287], [6.368, 3.982, 8.363], [7.666, 4.291, 6.088], [3.168, 0.007, 11.617], [9.73, 7.758, 7.768], [8.66, 3.347, 11.602], [4.166, 2.169, 8.379], [7.496, 0.898, 12.521], [9.373, 4.705, 8.022], [7.186, 3.357, 10.874], [6.486, 6.85, 15.243], [0.965, 9.809, 19.804], [4.89, 8.663, 6.64], [1.014, 8.641, 20.974], [9.066, 6.903, 17.23], [5.367, 6.403, 12.456], [8.876, 7.208, 10.382], [7.126, 0.612, 10.99], [3.679, 10.112, 8.478], [10.27, 10.38, 7.495], [7.117, 10.036, 9.798], [9.988, 9.17, 8.509], [6.169, 7.696, 7.096], [6.127, 0.39, 8.66], [7.289, 7.34, 10.011], [4.363, 5.283, 11.925], [9.416, 6.224, 5.738], [9.2, 7.764, 6.233], [1.04, 4.837, 9.792], [1.996, 5.563, 14.503], [2.834, 8.925, 11.174], [0.059, 8.84, 11.572], [1.322, 9.389, 10.702], [8.571, 9.499, 9.186], [10.389, 3.931, 9.035], [6.798, 8.685, 10.861], [8.742, 1.914, 12.42], [4.845, 4.363, 10.655], [2.923, 5.848, 11.395], [9.321, 3.854, 15.58], [9.216, 4.729, 6.392], [3.746, 9.859, 6.858], [6.428, 7.874, 8.719], [5.076, 3.48, 6.23], [2.205, 9.547, 6.318], [0.645, 10.102, 6.162], [0.906, 2.618, 6.493], [0.977, 9.071, 9.129], [0.717, 1.18, 5.69], [6.834, 5.842, 10.154], [3.995, 2.358, 6.759], [5.842, 6.102, 6.797], [2.51, 2.918, 6.367], [4.596, 0.791, 9.141], [4.328, 0.758, 10.719], [0.59, 2.769, 8.113], [10.373, 3.712, 5.816], [1.648, 0.463, 11.087], [10.183, 8.895, 5.467], [6.43, 1.525, 13.645], [1.918, 4.517, 16.9], [8.877, 4.517, 12.639], [9.725, 4.698, 22.711], [3.107, 1.39, 18.636], [7.951, 4.928, 19.228], [0.992, 2.035, 17.009], [0.976, 0.562, 23.004], [6.225, 8.471, 24.101], [2.721, 3.224, 24.103], [6.225, 9.945, 22.711], [2.298, 9.37, 18.971], [9.629, 2.236, 20.267], [6.225, 1.972, 22.518], [4.321, 8.746, 20.56], [4.47, 3.268, 16.21], [4.473, 1.928, 24.476], [0.975, 1.933, 24.476], [4.466, 0.978, 20.917], [6.17, 2.125, 20.34], [9.725, 3.226, 24.103], [2.726, 9.948, 22.717], [9.718, 7.57, 20.5], [6.222, 3.223, 24.102], [0.967, 3.19, 20.414], [0.975, 7.181, 24.477], [9.728, 8.475, 24.105], [4.246, 10.213, 18.09], [2.725, 1.975, 22.518], [7.911, 8.636, 20.505], [4.475, 0.561, 23.003], [4.473, 5.809, 22.996], [7.873, 10.083, 19.022], [6.228, 7.221, 22.514], [4.429, 6.184, 20.851], [7.971, 1.928, 24.474], [6.078, 7.603, 17.069], [7.929, 3.336, 20.561], [2.926, 2.323, 20.41], [7.976, 7.178, 24.47], [0.974, 5.814, 23.0], [6.031, 7.803, 20.504], [0.971, 4.375, 24.529], [6.142, 0.893, 18.761], [0.931, 0.719, 20.62], [4.65, 3.501, 20.587], [4.473, 4.369, 24.524], [9.558, 2.345, 16.796], [0.918, 6.149, 20.823], [9.731, 1.977, 22.519], [2.726, 8.473, 24.103], [9.73, 6.476, 18.727], [3.791, 0.752, 16.411], [6.471, 9.676, 15.978], [3.026, 3.741, 18.819], [7.973, 4.37, 24.525], [9.548, 3.728, 18.602], [9.727, 9.947, 22.716], [8.187, 6.068, 20.873], [9.22, 0.553, 15.785], [6.224, 4.695, 22.711], [2.737, 7.586, 20.436], [7.953, 0.764, 20.805], [4.476, 7.176, 24.47], [2.724, 7.224, 22.516], [9.736, 7.227, 22.517], [9.07, 1.234, 18.559], [7.974, 5.81, 22.998], [2.788, 6.405, 18.779], [2.722, 4.697, 22.714], [7.975, 0.559, 23.003], [4.477, 9.618, 24.528], [7.974, 9.619, 24.529], [0.977, 9.623, 24.533], [4.603, 5.058, 19.142], [6.263, 6.455, 19.05], [7.759, 10.046, 13.424], [2.841, 6.451, 16.485], [1.408, 4.046, 12.502], [7.899, 5.704, 17.216], [8.173, 8.244, 17.489], [6.412, 4.294, 16.225], [7.19, 2.148, 16.184], [2.766, 2.732, 17.029], [10.009, 9.346, 19.219], [9.64, 3.273, 10.298], [2.408, 2.838, 14.739], [10.052, 5.408, 14.252], [4.277, 1.631, 14.492], [7.467, 0.526, 15.248], [6.742, 7.795, 13.379], [4.841, 5.767, 17.085], [6.288, 3.887, 18.58], [4.177, 8.4, 17.001], [10.158, 6.792, 16.085], [1.01, 4.854, 18.991], [6.052, 9.012, 18.698]]}, "structure_after_r2SCAN": {"cell_angstrom": [10.5, 10.5, 30.0], "elements": "Si Si Si O O Si O Si O O O O O Si O Si O Si O O O Si O O Si O O O O O Si Si Si O Si Si O Si O O O O Si O Si O O O O O Si Si O O O Si Si O O O Si O O Si O O O O O O O O O O Hf O Hf Hf Hf O O Hf O O O O O O Hf Hf O Hf Hf O O Hf Hf O O Hf Hf Hf O O O Hf O Hf O Hf Hf O O O O O Hf O O Hf O O O O O O O O O O Hf O O O O O Hf O O Hf O O O Hf O O Sm O O O Sm O Ta O O O Sm Sm Ta Sm O O O O Sm O", "tags": "0111111110000101010111011111001000110011111001111100000000010000100101112111222211211221122121221212212121112212111211221111212112112221212222211111111111111111111111", "positions_angstrom": [[6.223, 4.49, 6.836], [6.297, 4.389, 9.942], [1.414, 5.409, 11.208], [3.451, 0.372, 13.127], [8.849, 7.483, 13.101], [2.355, 4.47, 13.689], [3.925, 4.475, 13.13], [9.719, 7.622, 11.746], [0.415, 6.536, 11.809], [4.187, 0.811, 6.185], [7.568, 8.087, 6.287], [6.368, 3.982, 8.363], [7.666, 4.291, 6.088], [3.133, 0.111, 11.613], [9.73, 7.758, 7.768], [8.663, 3.492, 11.554], [4.166, 2.169, 8.379], [7.618, 1.055, 12.364], [9.373, 4.705, 8.022], [7.172, 3.423, 10.874], [6.224, 6.978, 15.132], [0.608, 10.415, 19.656], [4.89, 8.663, 6.64], [0.687, 9.281, 20.846], [8.806, 7.37, 17.071], [5.33, 6.616, 12.29], [8.819, 7.322, 10.431], [7.424, 0.732, 10.823], [3.679, 10.112, 8.478], [10.27, 10.38, 7.495], [7.153, 10.091, 9.751], [9.988, 9.17, 8.509], [6.169, 7.696, 7.096], [6.127, 0.39, 8.66], [7.242, 7.4, 10.039], [4.331, 5.474, 11.816], [9.416, 6.224, 5.738], [9.2, 7.764, 6.233], [0.985, 4.937, 9.722], [1.886, 5.902, 14.277], [2.769, 9.016, 11.242], [-0.013, 9.048, 11.55], [1.296, 9.496, 10.682], [8.571, 9.499, 9.186], [10.389, 3.931, 9.035], [6.74, 8.802, 10.829], [8.798, 2.137, 12.464], [4.835, 4.463, 10.627], [2.906, 6.012, 11.233], [8.674, 4.138, 15.534], [9.216, 4.729, 6.392], [3.746, 9.859, 6.858], [6.428, 7.874, 8.719], [5.076, 3.48, 6.23], [2.205, 9.547, 6.318], [0.645, 10.102, 6.162], [0.906, 2.618, 6.493], [0.977, 9.071, 9.129], [0.717, 1.18, 5.69], [6.88, 5.872, 10.116], [3.995, 2.358, 6.759], [5.842, 6.102, 6.797], [2.51, 2.918, 6.367], [4.596, 0.791, 9.141], [4.367, 0.756, 10.724], [0.59, 2.769, 8.113], [10.373, 3.712, 5.816], [1.664, 0.581, 10.962], [10.183, 8.895, 5.467], [6.337, 1.562, 13.247], [1.537, 4.959, 16.688], [8.892, 4.746, 12.474], [9.408, 5.358, 22.561], [2.811, 1.936, 18.559], [7.631, 5.51, 19.116], [0.716, 2.434, 16.831], [0.659, 1.224, 22.854], [5.908, 9.132, 23.95], [2.404, 3.885, 23.953], [5.908, 10.606, 22.561], [1.912, 9.934, 18.803], [9.336, 2.873, 20.189], [5.907, 2.633, 22.368], [4.022, 9.394, 20.148], [4.142, 3.792, 16.177], [4.156, 2.589, 24.326], [0.658, 2.594, 24.326], [4.164, 1.618, 20.79], [5.857, 2.794, 20.202], [9.407, 3.887, 23.953], [2.409, 10.608, 22.567], [9.39, 8.197, 20.361], [5.904, 3.884, 23.952], [0.672, 3.805, 20.305], [0.658, 7.842, 24.326], [9.411, 9.136, 23.955], [3.927, 10.673, 18.068], [2.408, 2.636, 22.367], [7.574, 9.262, 20.375], [4.157, 1.222, 22.852], [4.155, 6.47, 22.846], [7.555, 10.736, 18.949], [5.911, 7.882, 22.364], [4.12, 6.854, 20.687], [7.653, 2.589, 24.324], [5.79, 8.077, 16.843], [7.633, 3.969, 20.483], [2.631, 2.952, 20.271], [7.658, 7.839, 24.32], [0.657, 6.475, 22.85], [5.725, 8.39, 20.299], [0.654, 5.036, 24.379], [5.847, 1.478, 18.688], [0.572, 1.326, 20.467], [4.317, 4.154, 20.47], [4.156, 5.03, 24.374], [9.341, 2.761, 16.781], [0.621, 6.813, 20.678], [9.414, 2.638, 22.369], [2.408, 9.134, 23.953], [9.366, 7.08, 18.634], [3.466, 1.215, 16.382], [6.091, 9.718, 15.347], [2.736, 4.308, 18.638], [7.656, 5.031, 24.375], [9.218, 4.266, 18.483], [9.41, 10.608, 22.566], [7.84, 6.714, 20.738], [8.697, 1.008, 15.96], [5.907, 5.356, 22.561], [2.396, 8.196, 20.259], [7.638, 1.4, 20.694], [4.159, 7.837, 24.319], [2.406, 7.885, 22.366], [9.418, 7.888, 22.367], [8.784, 1.827, 18.511], [7.656, 6.47, 22.848], [2.492, 6.987, 18.63], [2.404, 5.358, 22.564], [7.657, 1.22, 22.853], [4.16, 10.279, 24.378], [7.656, 10.28, 24.378], [0.66, 10.284, 24.383], [4.275, 5.657, 18.967], [5.973, 7.022, 18.875], [7.932, 10.279, 13.348], [2.483, 7.006, 16.247], [1.382, 4.239, 12.368], [7.681, 6.149, 17.108], [7.892, 8.694, 17.091], [6.189, 4.747, 16.0], [6.248, 2.223, 15.644], [2.52, 3.185, 16.91], [9.657, 9.932, 19.069], [9.638, 3.274, 10.275], [2.206, 3.197, 14.664], [9.914, 5.603, 14.244], [4.199, 1.982, 14.419], [7.141, 0.722, 14.997], [6.628, 8.138, 13.352], [4.522, 6.288, 16.953], [5.985, 4.425, 18.508], [3.908, 8.919, 16.91], [10.043, 7.131, 16.084], [0.677, 5.452, 18.785], [5.865, 9.58, 18.418]]}, "notes_on_the_results": {"known_limit": "Where our DFT code holds a lanthanide's 4f shell in the core, it uses pslibrary's PAW files with an added f projector. That projector was set by agreement with VASP, so a repeat in VASP isn't wholly independent. "}, "run_times": ["melt and quench of 2 cells with the learned potential PET-MAD, 64 runs (166 atoms): 3,091 to 5,809 s each on 4 vCPUs (AMD EPYC, Intel Xeon).", "r²SCAN relaxation in our DFT code, 128 runs (166 atoms): 147 to 1,119 s each on 16 vCPUs (AMD EPYC, Intel Xeon).", "HSE06 single point in our DFT code, 4 runs (166 atoms): 480 to 665 s each on 16 vCPUs (AMD EPYC)."]}